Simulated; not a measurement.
{"film": "amorphous In–Ga–Zn oxide (In:Ga:Zn = 5:1:6)", "atoms_in_a_cell": {"In": 30, "Ga": 6, "Zn": 36, "O": 90}, "method": "Plane-wave PAW calculations in our DFT code, on periodic amorphous cells of about 72 metal atoms, which a learned potential quenched and r²SCAN relaxed. The other methods are single points there, and the nuclei are at rest. DD-PBE0 has 1/ε∞ of exact exchange, and HISS is a double range-separated hybrid. DD-RSH-CAM has Thomas and Fermi's range here, counting the d shells, which isn't fitted to ε(q) as the published method's is. In the gaps that share is 0.256 and that range 1.28 Å⁻¹, while for ε∞ DD-PBE0's share is 1.11 over r²SCAN's ε∞ of the cell. The structures are from the one k-point (¼, ¼, ¼), and the levels and masses from a 2×2×2 mesh that includes Γ. Permittivities are by perturbation theory, with the field on a shifted 2×2×2 mesh. The middle of the smooth cutoff is at 540 eV, or 510 in the hybrids and 570 in TASK, and the ageing's trials were at 330.", "film's_making": "The film is modelled by 7 cubic, periodic and stoichiometric cells of 162 atoms, with no surface and no hydrogen of their own. A learned potential cooled each from a melt, at 10 K/ps from 1,900 to 700 K, at no pressure. 1 more of this film's cells was dropped for beginning to crystallise. r²SCAN relaxed the cells to zero pressure, though a cube keeps a shear stress of about 1 GPa, and aged them: it put a vacancy (neutral, and +2) or a proton at each O, or a hydride beside each metal atom, relaxed, undid that and relaxed again, and kept any form that was over 0.04 eV lower with no O–O or metal–metal bond. A wider search can still find lower ones. A sputtered or ALD film isn't made so, and its structure may differ.", "definitions": "The gap is from the highest filled level to the lowest empty one. The former is a localised tail state, so it isn't a Tauc gap. An edge's zero is the electrostatic potential within 0.5 Å of the O nuclei, less the free atom's, as a mean. It depends on the PAW datasets, so only changes between films in one method mean anything. Those aren't band offsets, since the zero moves with O's neighbours, as a core level does. The mass is the mean of three at the conduction band's minimum, with no carriers. The ions' part is harmonic and at fixed strain, and one soft mode can raise it greatly, so a film's is its cells' median. A metal atom is bonded to each O within 2.65 Å for In, 2.4 for Ga and 2.5 for Zn. The number of atoms that a state is spread over is the inverse of the sum of their shares' squares. Bragg strength is the mean of the three largest |⟨exp(ik·r)⟩|², and crystal-like atoms are counted by Steinhardt's q₆, each for the more ordered of the cations and the anions. A cell that passed 0.35 or 25% was dropped.", "known_errors": "In one cell of InGaZnO₄, Γ alone gave gaps within 0.05 eV (1.1%) of this mesh's in r²SCAN, TASK, HSE06, PBE0, DD-RSH-CAM and G₀W₀, and finer meshes raised r²SCAN's ε∞ by 0.4%. G₀W₀'s gap there, at Γ, was 21% wider from HSE06 than from r²SCAN. Before any ageing, eight cells of InGaZnO₄ that were three times as large had mean gaps at Γ 11 ± 4% narrower in r²SCAN and 7 ± 2% in HSE06 than eight of this size (with standard errors). So the gap isn't converged in size, probably since a larger cell holds a deeper tail state. In r²SCAN those cells were 1.3 ± 0.8% denser, and their mean bonds 0.1 to 0.2% longer. For ten cells drawn at random across the films, r²SCAN in VASP (at 600 eV, with its own PAW datasets) gave gaps at Γ 1.2 to 2.7% narrower than our DFT code's, and pressures of 0.8 to 1.1 GPa, which our DFT code's stiffnesses turn into 0.8 to 1.2% more volume. With harder datasets, at 750 eV and Γ alone, one of them had −0.6 GPa.", "lab_check": "Against measured films, r²SCAN's densities of InGaZnO₄, In₂O₃ and Ga₂O₃ were 2.3% off and the peaks of six bond lengths 0.9% (root mean squares), within our bars of 5 and 2%. Ten measured gaps, of eight compositions from In:Ga:Zn 1:0:1 to Ga₂O₃, were compared with the nearest of ours. On average HSE06's were 21% too narrow, which misses our bar of 15%, r²SCAN's 56%, TASK's 25% and those of G₀W₀ on r²SCAN 6%, while HISS's were 8% too wide, DD-PBE0's 9% and DD-RSH-CAM's 34%. A measured gap is an extrapolated onset, which leaves out the tail states that set these. HSE06's changes with composition were off by 18% of the measured changes (0.14 eV), within our bar of 50%. With no bar set, for InGaZnO₄ and Ga₂O₃ the root of DD-PBE0's ε∞ was 3 to 5% under the refractive index at 620 to 980 nm, and that ε∞ with the ions' part was 1 and 10% over the static permittivity. The masses and edges weren't checked.", "cell": 1, "structure_in_r²SCAN": {"cube's_side_Å": 12.6607, "positions_Å": ["In 3.437 3.622 2.822", "In 9.454 0.097 11.411", "In 6.279 11.957 9.870", "In 11.717 0.115 1.385", "In 9.535 7.077 12.351", "In 0.211 10.482 3.447", "In 1.957 4.564 11.152", "In 11.923 5.789 9.998", "In 2.457 9.036 6.261", "In 10.341 0.144 4.457", "In 4.506 9.382 8.766", "In 1.360 9.291 10.053", "In 10.734 8.089 8.536", "In 2.151 7.821 3.213", "In 8.175 3.536 11.700", "In 9.236 11.873 7.925", "In 6.878 5.626 1.310", "In 3.817 6.050 0.567", "In 0.535 1.999 3.444", "In 12.619 4.172 7.583", "In 7.968 6.678 9.824", "In 9.850 2.485 8.742", "In 5.109 1.009 4.045", "In 11.970 7.097 5.555", "In 11.575 2.834 11.725", "In 2.607 9.860 0.645", "In 6.233 11.498 0.793", "In 2.537 11.925 8.518", "In 12.073 10.709 6.476", "In 9.524 9.215 4.985", "Ga 6.682 3.914 8.756", "Ga 10.331 3.198 1.924", "Ga 7.546 1.250 6.030", "Ga 11.738 11.382 9.485", "Ga 5.349 6.452 7.277", "Ga 1.713 5.260 5.202", "Zn 9.454 5.939 3.241", "Zn 4.716 2.298 10.491", "Zn 5.488 2.369 0.692", "Zn 3.591 12.344 11.452", "Zn 5.164 8.585 1.604", "Zn 7.534 8.852 7.234", "Zn 7.374 11.324 3.962", "Zn 4.889 6.295 3.864", "Zn 4.582 6.515 9.975", "Zn 2.405 2.275 0.257", "Zn 9.451 5.458 7.345", "Zn 8.196 0.826 1.905", "Zn 3.376 4.207 8.175", "Zn 9.068 9.970 10.672", "Zn 5.853 8.632 4.980", "Zn 7.711 8.469 2.343", "Zn 0.109 4.993 2.662", "Zn 4.825 1.349 7.562", "Zn 11.769 9.780 12.458", "Zn 0.469 7.103 0.079", "Zn 5.374 3.674 5.686", "Zn 1.748 6.770 8.199", "Zn 2.409 12.526 2.185", "Zn 7.202 3.278 3.208", "Zn 10.661 3.802 5.062", "Zn 4.043 10.437 3.571", "Zn 11.668 7.816 2.451", "Zn 6.382 8.535 11.826", "Zn 1.527 2.089 9.621", "Zn 0.750 12.489 11.619", "Zn 5.439 11.229 6.519", "Zn 12.135 1.431 6.583", "Zn 9.700 10.646 1.634", "Zn 7.645 6.071 5.069", "Zn 2.325 2.321 6.225", "Zn 2.315 12.343 5.434", "O 10.440 7.497 3.961", "O 11.290 6.031 7.766", "O 2.805 4.211 0.604", "O 1.417 3.949 3.618", "O 10.072 3.770 0.173", "O 8.640 6.926 1.570", "O 3.891 2.721 4.851", "O 6.166 10.636 8.260", "O 1.130 5.169 9.100", "O 0.492 11.031 8.306", "O 6.901 9.501 0.805", "O 5.527 8.177 10.135", "O 4.176 1.576 12.250", "O 1.268 8.780 12.135", "O 8.843 2.448 2.630", "O 11.937 2.272 1.643", "O 6.536 12.561 2.642", "O 10.975 12.492 6.612", "O 5.310 11.435 11.601", "O 0.250 8.382 3.993", "O 3.640 8.735 4.577", "O 4.851 0.660 9.358", "O 5.703 7.006 0.275", "O 3.618 10.659 7.113", "O 0.483 12.555 2.882", "O 0.736 2.222 7.920", "O 1.016 2.615 11.539", "O 2.028 0.337 10.252", "O 12.463 5.057 5.416", "O 0.646 6.668 1.992", "O 10.895 4.633 2.958", "O 8.666 10.327 6.649", "O 3.253 6.176 11.228", "O 3.156 3.288 9.833", "O 6.911 3.618 0.663", "O 10.657 0.183 9.376", "O 5.368 2.489 2.603", "O 11.750 10.548 1.597", "O 7.779 8.004 5.333", "O 5.735 5.632 5.652", "O 10.906 3.030 6.988", "O 5.995 7.788 3.181", "O 5.570 8.247 7.049", "O 2.177 11.951 0.264", "O 0.160 5.445 11.852", "O 11.259 2.016 4.451", "O 8.362 0.049 4.924", "O 0.026 7.838 9.396", "O 10.395 10.103 9.131", "O 3.495 12.320 3.861", "O 1.397 7.086 6.237", "O 9.339 2.091 10.773", "O 8.496 4.186 8.524", "O 10.194 6.855 10.342", "O 8.624 9.976 3.139", "O 3.058 0.677 7.059", "O 12.618 10.776 10.975", "O 3.282 7.883 1.414", "O 11.265 7.966 0.495", "O 2.146 4.203 6.643", "O 11.066 10.764 4.541", "O 5.785 10.550 4.733", "O 3.781 6.094 8.152", "O 9.352 5.205 5.457", "O 2.549 8.528 8.361", "O 1.041 1.186 5.316", "O 6.461 3.157 10.390", "O 11.395 3.688 9.784", "O 8.217 8.362 11.146", "O 1.247 10.663 5.474", "O 7.771 0.253 0.101", "O 2.045 10.016 2.635", "O 11.185 8.779 6.550", "O 8.708 7.430 8.037", "O 2.362 1.835 2.138", "O 5.800 0.472 6.086", "O 3.120 10.525 10.065", "O 4.459 10.482 1.581", "O 11.596 0.629 12.034", "O 4.833 5.187 2.257", "O 8.285 11.664 9.944", "O 2.951 6.018 4.074", "O 6.933 2.682 5.074", "O 8.051 5.632 11.647", "O 9.894 12.513 2.352", "O 5.284 3.301 7.652", "O 9.891 10.775 12.281", "O 8.364 1.165 7.682", "O 7.582 5.187 3.272", "O 6.285 5.776 8.820"], "greatest_shear_stress_from_being_held_cubic_GPa": 1.7}, "network_in_r²SCAN": {"percent_of_atoms_by_their_number_of_bonds": {"In": {"4": 3, "5": 43, "6": 50, "7": 3}, "Ga": {"4": 83, "5": 17}, "Zn": {"3": 6, "4": 64, "5": 31}, "O": {"3": 19, "4": 80, "5": 1}}, "bonds'_quartiles_Å": {"In–O": [2.107, 2.169, 2.231], "Ga–O": [1.832, 1.856, 1.889], "Zn–O": [1.953, 1.993, 2.045]}, "percent_of_linked_polyhedra_that_share": {"a corner": 80, "an edge": 19, "a face": 1}, "radius_of_a_cell's_widest_void_to_the_nuclei_Å": 2.4, "Bragg_strength": 0.21, "percent_of_crystal-like_atoms": 1, "mean_Bader_charges_e": {"In": 1.92, "Ga": 1.91, "Zn": 1.3, "O": -1.29}}, "edge_states_in_HSE06": {"highest_filled": {"atoms_that_it_is_spread_over": 9, "percent_on": {"In": 1, "Ga": 0, "Zn": 14, "O": 84}}, "lowest_empty": {"atoms_that_it_is_spread_over": 149, "percent_on": {"In": 26, "Ga": 3, "Zn": 22, "O": 49}}}, "warnings_on_these_values": ["permittivities: soft_polar_mode"], "values": {"gap, in eV": {"r²SCAN": 1.02, "TASK": 1.91, "HSE06": 2.11, "HISS": 3.02, "DD-PBE0": 2.85, "DD-RSH-CAM": 3.68, "G₀W₀ on r²SCAN": 2.41}, "valence edge against a reference at the O atoms, in eV": {"r²SCAN": -10.15, "TASK": -10.66, "HSE06": -10.97, "HISS": -11.99, "DD-PBE0": -11.42, "DD-RSH-CAM": -12.29}, "conduction edge against a reference at the O atoms, in eV": {"r²SCAN": -9.13, "TASK": -8.74, "HSE06": -8.86, "HISS": -8.97, "DD-PBE0": -8.57, "DD-RSH-CAM": -8.61}, "electron's effective mass, in m₀": {"r²SCAN": 0.197, "TASK": 0.252, "HSE06": 0.229}, "optical permittivity ε∞": {"r²SCAN": 4.46, "DD-PBE0": 3.98}, "ions' part of the static permittivity": {"r²SCAN": 11.2}, "density, in g/cm³": {"r²SCAN": 6.26}, "mean In–O bond, in Å": {"r²SCAN": 2.187}, "mean Ga–O bond, in Å": {"r²SCAN": 1.877}, "mean Zn–O bond, in Å": {"r²SCAN": 2.02}, "mean number of bonds of In": {"r²SCAN": 5.53}, "mean number of bonds of Ga": {"r²SCAN": 4.17}, "mean number of bonds of Zn": {"r²SCAN": 4.25}, "mean number of bonds of O": {"r²SCAN": 3.82}}, "ageing_in_r²SCAN": {"trials": 595, "of_which_lowered_the_cell": 1, "lower_forms_taken": 1, "each_cell's_fall_in_energy_eV": [0.09], "like_trials_afterwards_at_random_sites": 24, "falls_of_over_0.04_eV_in_those": []}, "note_on_the_runs": "A run of the ageing, or of its test, holds dozens to hundreds of relaxations, of which only the longest gives the steps and atoms below. A figure in a warning there is one run's.", "run_times": ["anneals by molecular dynamics, and relaxations with a learned potential, and not DFT, 7 runs (162 atoms): 118 to 1,031 s each on one shared H100.", "r²SCAN relaxation of the atoms and the volume, in our DFT code, 2 runs (162 atoms): 8 to 12 s each on one H200.", "r²SCAN relaxations that age the cell, in our DFT code, 2 runs (161 to 163 atoms): 1,036 to 1,215 s each on one H200.", "permittivities by perturbation theory, in r²SCAN and then DD-PBE0, in our DFT code (162 atoms): 156 s on one H200.", "single points in r²SCAN, TASK, HSE06, HISS, DD-PBE0, DD-RSH-CAM, with the search for lower states, in our DFT code (162 atoms): 175 s on one H200.", "G₀W₀ on r²SCAN, in our DFT code (162 atoms): 37 s on one H200.", "effective masses by perturbation theory, in r²SCAN, TASK and HSE06, in our DFT code (162 atoms): 22 s on one H200.", "r²SCAN relaxations that test the cell's ageing, in our DFT code (161 atoms): 146 s on one H200."]}